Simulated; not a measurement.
{"formula": "Ba5Au4In", "space_group": "P4/mmm", "property": "optical response and colour of a metal", "method": {"name": "r²SCAN", "program": "dft", "known_error": "In our tests on 21 metals, its reflectance near 633 nm missed the measured one by 4 percentage points in the median, but by 19 to 28 in copper, TiN and AuAl₂, and in an earlier test by 38 in VN."}, "notes": ["The spectrum is that of independent particles, without local fields or spin–orbit coupling. The free electrons' damping isn't calculated, but taken as 0.1 eV. The transitions between bands are smeared by 0.1 eV, and their lifetimes, which would smooth peaks and dips, are left out.", "A reflectance is a flat surface's at normal incidence, and the colour is that of its mirror reflection in daylight. They and ε are means over polarisations. The film is free-standing and has that mean ε, and the sunlight is AM1.5G. The sphere is far smaller than the wavelength, and a value for a range is a mean over photon energy. The dip is the lowest clear local minimum from 390 to 750 nm, and its place is only rough.", "r²SCAN puts the filled d bands of Au too high, so any transitions from them begin too low, in a true metal by some tenths of an eV.", "The lowest plasmon is taken as the first energy at which ε₁ rises through zero with an ε₂ under 2, or under 5 if that zero is sharp. The strongest peak of energy loss can lie far higher."], "values": {"unscreened_plasma_energy_of_free_electrons_eV": 3.92, "least_unscreened_plasma_energy_over_polarisations_eV": 3.31, "polarisation_of_plasmon_and_onset": "across c", "lowest_plasmon_eV": 2.91, "interband_onset_eV": null, "width_of_clear_window_above_plasmon_eV": 0.0, "reflectance_percent": {"450 nm": 40, "550 nm": 44, "633 nm": 49, "650 nm": 51}, "permittivity_at_633_nm": {"ε1": -3.4, "ε2": 7.6}, "dip_in_reflectance": {"wavelength_nm": 400, "reflectance_percent": 15}, "interband_ε2": {"0.5 eV": 48, "0.75 eV": 22, "1 eV": 12, "1.25 eV": 11, "1.5 eV": 10, "2 eV": 7.2, "3 eV": 2.6, "5 eV": 5.2}, "plasmonic_quality_−ε1/ε2_at_633_nm": 0.44, "colour_CIELAB": {"L*": 73, "a*": -1, "b*": 8, "C*": 8}, "sunlight_absorbed_by_an_opaque_piece_percent": 43, "daylight_through_a_10_nm_film_percent": 50, "width_of_hyperbolic_range_eV": 0.0, "absorption_of_a_small_sphere_in_water_um2_per_um3": {"400 to 700 nm": 38, "700 to 1350 nm": 11}, "mean_interband_ε2_from_800_to_2500_nm": 18}, "structure": {"cell": {"a": 4.007, "c": 20.57}, "sites": [["Ba", "1a", 0, 0, 0], ["Ba", "2g", 0, 0, 0.1928], ["Ba", "2g", 0, 0, 0.3865], ["Au", "2h", 0.5, 0.5, 0.0962], ["Au", "2h", 0.5, 0.5, 0.289], ["In", "1d", 0.5, 0.5, 0.5]], "relaxed_in": "r²SCAN", "starting_structure": "a calculated one from the Alexandria database"}, "ground_state": {"method": "r²SCAN", "program": "dft", "energy_above_hull_meV_per_atom": 36, "magnetic_order": "none"}, "notes_on_the_results": {"notes": ["The free electrons' plasma energy is 3.92 eV (4.2 across c and 3.3 along c). The plasmon is given for light polarised across c, where the crystal conducts best. With the transitions between bands, the lowest plasmon lies at 2.91 eV, where that polarisation's ε₁ rises through zero and ε₂, with the free electrons' part, is 3.1. With such a loss a zero counts only if its width is under a fifth of its energy, and this one's width is 0.58 eV. By axis, the lowest plasmons are: 2.91 eV across c and 2.95 eV along c.", "Up to 8 eV, the mean ε₂ of the transitions between bands has local peaks of 7.5 at 3.6 eV, 6.7 at 4.6 eV and 4.2 at 6.7 eV. For light polarised across c, the ε₂ of the transitions between bands is already over 1 at 0.3 eV, the lowest energy that is looked at, so no onset is given. It is over 1 at the plasmon, so no clear window, in which it would stay under 1, opens there.", "At 633 nm, depending on the polarisation, it reflects 47% across c and 54% along c, a contrast of 7 points.", "Between 0.5 and 5 eV, a small sphere of it in water absorbs with its most prominent peak at 2.76 eV, where its cross-section for each volume is 63 μm² per μm³ and ε is −2.0 + 3.3i for the polarisation that absorbs most. By 5 eV that cross-section has risen further, to 83. The sphere's plasmon needs ε₁ near −3.5 and a small ε₂.", "From 3.68 eV to 3.85 eV, ε₁ is negative for one polarisation and positive for another, and that is the widest of several such stretches. But to count as hyperbolic it has to be larger in size than ε₂ in both, and no such range is 0.05 eV wide. Within that stretch it comes nearest at 3.75 eV, where ε is 1.1 + 6.9i across c and −1.1 + 6.5i along c."]}, "run_times": {"this_property": ["r²SCAN single point with independent-particle optics (10 atoms, 256 k-points, 128-point k-mesh for the optics, 188 bands, k·p interpolation between the k-points): 2.2 min on 4 vCPUs (AMD EPYC)."]}}